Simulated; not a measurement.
{"formula": "BiInSn2Se5", "space_group": "Cmc2_1", "property": "band gap under pressure", "method": {"name": "r²SCAN+rVV10, from cells of slightly less and more volume with the shape and atoms relaxed, at 0 K", "program": "dft", "known_error": "In our tests of r²SCAN on nine mostly stiff crystals without moments, the gap's dE/d ln V was on average 1.0 eV from the measured one and its dE/dP 7 meV per GPa, though a soft crystal's error per GPa can be many times that."}, "notes": ["Its molecules, chains or layers are only weakly bound to one another, so the modulus, and any slope per GPa, is rough.", "The slopes leave out spin–orbit coupling, which can change them.", "The remaining notes are on the crystal's structure and ground state.", "Without spin–orbit coupling, the gap in r²SCAN+rVV10 of a compound of Pb, Bi or Po can be far wider than the real one, as it is in PbTe and Bi₂Te₃.", "With spin–orbit coupling a gap in r²SCAN+rVV10 is usually too narrow, so it needn't be nearer the real one than the gap without."], "caution": "Some of these results are doubtful; see the notes after them.", "values": {"gap_slope_with_pressure_meV_per_GPa": -68.7, "gap_slope_with_log_volume_eV": 1.75, "least_direct_gap_slope_with_log_volume_eV": 1.64, "hydrostatic_bulk_modulus_GPa": 25.5}, "structure": {"cell": {"a": 4.088, "b": 18.462, "c": 13.318}, "sites": [["Bi", "4a", 0, 0.2007, 0], ["In", "4a", 0, 0.4545, 0.4041], ["Sn", "4a", 0, 0.1284, 0.2946], ["Sn", "4a", 0, 0.1374, 0.6451], ["Se", "4a", 0, 0.0351, 0.0236], ["Se", "4a", 0, 0.2902, 0.6595], ["Se", "4a", 0, 0.3172, 0.3458], ["Se", "4a", 0, 0.3547, 0.9999], ["Se", "4a", 0, 0.4714, 0.7431]], "relaxed_in": "r²SCAN+rVV10", "starting_structure": "a calculated one from the Alexandria database"}, "ground_state": {"method": "r²SCAN+rVV10", "program": "dft", "energy_above_hull_meV_per_atom": 29, "band_gap_eV": 1.19, "band_gap_with_spin_orbit_eV": 0.85, "magnetic_order": "none"}, "notes_on_the_results": {"notes": ["With 2% less and more volume (steps of 0.02 in ln V), and the shape and atoms relaxed, the pressure changes by +0.55 and −0.47 GPa, which is a bulk modulus of 25.5 GPa. Each 1% of volume changes a by 0.04%, b by 0.32% and c by 0.63%.", "The r²SCAN+rVV10 gap changes by −33 meV when squeezed and by +37 meV when stretched, so dE/d ln V is 1.75 eV and dE/dP is −68.7 meV per GPa.", "The least direct gap changes by −32 meV when squeezed and by +33 meV when stretched, so its dE/d ln V is 1.64 eV and its dE/dP is −64.1 meV per GPa.", "Its elastic constants didn't settle whether the structure is mechanically stable, and these results are for it with its symmetry kept.", "The remaining notes are on the crystal's structure and ground state.", "The ground state's band edges weren't searched for again with spin–orbit coupling, so its gap with that may be too wide."]}, "run_times": {"this_property": ["r²SCAN+rVV10 relaxation in a fixed cell, 8 runs (18 atoms, 80 k-points): from 46 s (5 steps) to 99 s (8 steps) on 16 vCPUs, summing to 8.3 min.", "r²SCAN+rVV10 single point with band energies, 3 runs (18 atoms, 20 k-points): from 18 s (bands at 56 k-points) to 26 s (bands at 57 k-points) on 16 vCPUs (AMD EPYC), summing to 67 s.", "Together these used 2.5 vCPU-hours."]}}